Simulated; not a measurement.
{"material": "amorphous Ta₃₈Ga₃₇Ti₂₅ oxide", "family": "optical oxide films and glasses", "design": {"base": "Ti", "second": "Ta", "second_percent": 38, "third": "Ga", "third_percent": 37, "fourth": null, "fourth_percent": 0}, "nominal_atomic_percent": {"Ga": 12.31, "O": 66.72, "Ta": 12.65, "Ti": 8.32}, "method": "One cell of this glass, which learned potentials quenched from the melt and DFT then relaxed. One cell's values scatter about the glass's. Springs kept the hot anions from pairing. So fast a quench leaves more disorder than a real glass has, and the composition may really crystallise or unmix. VASP then calculated the cells in r²SCAN+rVV10 at one k-point, without spin. A learned potential proposes how the ions follow a strain or a field, and directions in which it slides are pinned. That can leave one cell's modulus a fifth too high. The moduli are Voigt's averages, an upper bound. Neighbours are counted within 1.32 times the cation's usual distance to its three nearest anions, and their means are over the cations. The mean bond length averages each kind of bond's median. The formation energy is from the elements' crystals and molecules, with no correction. The electrons' responses are plain r²SCAN's. The spectrum is of independent electrons on a finer mesh, with the empty bands raised by HSE06's shift. Tauc's line is fitted where α is 30,000 to 200,000 per cm, and no gap is given where it ends well below the cells' lowest transitions. The index is at 633 nm, from ε∞ in a finite field, with that spectrum's dispersion.", "check_against_measurements": {"summary": "Against measurements on dense films and bulk glasses of oxides and oxynitrides, this method's mean error, and its root-mean-square error in a change, were: density 1% low and 5% (45 cases); Young's modulus 18% low and 21% (29 cases); index 1% high and 3% (34 cases); dielectric constant κ 3% low and 37% (76 cases); Tauc gap 13% low and 23% (31 cases, and 1 with no value). Over amorphous materials of all sorts, they were 1% high and 2% for 50 bond lengths, and 1% high and 13% for 53 coordination numbers. No formation energy or thermal conductivity was compared.", "properties": {"density": {"bar": "met", "least_change_taken_as_resolved": "12%"}, "Young's modulus": {"bar": "missed, with an error in a change of 21% (23% among films), against a bar of 11% and 64% for predicting no change", "least_change_taken_as_resolved": "26%"}, "refractive index": {"bar": "missed, with an error in a change of 4.1% among films, against a bar of 3.5% and 19% for predicting no change", "least_change_taken_as_resolved": "7%"}, "dielectric constant κ": {"bar": "missed, with an error in a change of 37% (45% among films), against a bar of 15% and 90% for predicting no change", "least_change_taken_as_resolved": "57%"}, "Tauc gap": {"bar": "missed, with an error in a change of 23%, against a bar of 9% and 39% for predicting no change", "least_change_taken_as_resolved": "26%"}, "mean bond length": {"bar": "missed, with an error in a change of 2.7% among films, against a bar of 2% and 22% for predicting no change", "least_change_taken_as_resolved": "4%"}, "mean coordination number": {"bar": "missed, with an error in a change of 13% (15% among films), against a bar of 10% and 69% for predicting no change", "least_change_taken_as_resolved": "17%"}}}, "atoms_in_the_cell": {"Ga": 11, "O": 65, "Ta": 13, "Ti": 8}, "density_g_per_cm3": 5.964, "youngs_modulus_gpa": 94.887, "mean_coordination": 5.062, "mean_bond_length_angstrom": 1.918, "formation_energy_ev_per_atom": -2.78, "static_dielectric_constant": 15.574, "refractive_index": 2.056, "tauc_gap_ev": 4.346, "bulk_modulus_gpa": 77.326, "shear_modulus_gpa": 36.622, "electronic_dielectric_constant": 4.06, "hse06_gap_between_levels_at_gamma_ev": 4.202, "failures": [], "structure_from_the_learned_potential": {"cubic_cell_side_angstrom": 10.93, "positions_angstrom": {"Ga": [[2.693, 3.233, 9.125], [7.154, 2.677, 1.471], [2.298, 6.31, 1.914], [5.525, 6.625, 9.72], [0.179, 8.831, 8.04], [2.254, 1.803, 4.586], [6.015, 9.933, 5.054], [10.008, 6.886, 2.331], [10.796, 3.997, 1.918], [1.545, 7.039, 5.835], [4.253, 8.758, 8.054]], "O": [[7.537, 10.163, 8.297], [1.855, 1.296, 6.522], [10.023, 4.066, 3.648], [3.475, 4.904, 2.183], [1.597, 7.693, 7.548], [5.942, 5.4, 6.241], [10.905, 0.098, 10.839], [8.728, 1.854, 4.377], [7.605, 9.126, 5.634], [2.562, 8.028, 2.534], [2.27, 6.355, 0.11], [5.515, 7.923, 6.99], [0.326, 1.748, 4.536], [0.534, 5.777, 2.318], [3.237, 6.544, 5.396], [0.188, 10.652, 7.795], [8.788, 4.125, 8.574], [9.921, 3.993, 0.281], [4.912, 8.631, 4.575], [3.867, 7.263, 9.084], [3.38, 10.073, 7.19], [6.765, 8.53, 2.254], [0.136, 5.753, 9.266], [10.789, 2.978, 6.861], [5.615, 6.38, 0.612], [2.693, 10.729, 4.247], [0.447, 10.516, 2.689], [6.113, 0.148, 3.582], [0.283, 5.766, 5.827], [10.676, 1.976, 1.914], [6.771, 8.07, 9.506], [6.442, 1.096, 9.381], [6.869, 3.239, 10.714], [8.471, 4.381, 5.777], [0.829, 8.488, 9.816], [10.216, 10.663, 5.172], [6.305, 2.892, 4.496], [3.914, 2.095, 8.33], [9.407, 8.555, 9.171], [9.347, 7.359, 3.964], [8.289, 9.776, 0.284], [3.258, 2.118, 3.049], [8.475, 6.412, 1.498], [10.589, 8.354, 1.411], [2.612, 1.389, 0.501], [9.769, 8.391, 6.751], [5.978, 6.283, 3.744], [4.07, 3.474, 10.5], [5.834, 0.273, 6.446], [5.957, 4.989, 8.932], [8.898, 1.223, 7.103], [1.885, 3.702, 4.857], [7.974, 6.544, 7.641], [5.99, 10.772, 0.815], [8.167, 1.163, 1.92], [5.342, 2.5, 1.963], [8.833, 10.047, 3.256], [0.808, 8.443, 4.813], [2.538, 4.938, 8.525], [6.567, 2.899, 7.637], [4.072, 1.721, 5.327], [1.537, 3.484, 1.189], [0.935, 2.732, 9.582], [7.618, 4.113, 2.507], [4.809, 9.785, 9.491]], "Ta": [[7.395, 4.78, 7.307], [6.728, 6.693, 2.057], [1.912, 6.543, 9.276], [7.132, 1.046, 7.568], [0.153, 4.018, 5.284], [10.234, 9.299, 10.816], [9.876, 0.845, 3.244], [9.341, 8.906, 4.963], [10.803, 1.025, 6.527], [1.716, 9.427, 3.468], [6.509, 10.092, 10.051], [5.044, 6.91, 5.376], [3.433, 3.184, 1.469]], "Ti": [[10.326, 4.134, 9.491], [5.688, 3.164, 9.472], [5.149, 1.775, 3.761], [0.938, 1.719, 0.315], [7.291, 10.339, 2.014], [8.024, 3.528, 4.18], [8.021, 8.287, 7.978], [3.612, 0.889, 6.939]]}}, "structure_relaxed_by_dft": {"cubic_cell_side_angstrom": 10.814, "positions_angstrom": {"Ga": [[2.657, 3.207, 8.961], [7.11, 2.649, 1.425], [2.386, 6.232, 1.971], [5.481, 6.573, 9.648], [0.306, 8.798, 8.007], [2.225, 1.887, 4.557], [5.944, 9.744, 5.097], [10.002, 6.822, 2.372], [10.7, 4.001, 1.867], [1.499, 7.003, 5.724], [3.982, 8.61, 7.936]], "O": [[7.501, 10.055, 8.269], [1.856, 1.412, 6.472], [9.801, 4.114, 3.548], [3.559, 4.822, 2.208], [1.746, 7.674, 7.436], [5.749, 5.224, 6.144], [10.789, 0.099, 10.688], [8.621, 1.932, 4.411], [7.564, 8.986, 5.743], [2.643, 7.985, 2.449], [2.161, 6.114, 0.163], [5.21, 7.718, 6.892], [0.293, 1.819, 4.497], [0.637, 5.704, 2.451], [3.082, 6.415, 5.065], [0.252, 10.605, 7.755], [8.627, 4.097, 8.466], [9.836, 3.982, 0.218], [4.883, 8.478, 4.457], [3.794, 7.217, 9.171], [3.239, 9.972, 7.006], [6.833, 8.249, 2.274], [0.084, 5.739, 9.059], [10.651, 3.051, 6.81], [5.642, 6.186, 0.632], [2.636, 10.581, 4.217], [0.42, 10.546, 2.629], [6.084, 0.06, 3.603], [0.181, 5.785, 5.802], [10.538, 2.029, 1.883], [6.688, 8.014, 9.444], [6.382, 1.088, 9.348], [6.844, 3.255, 10.57], [8.36, 4.393, 5.698], [0.916, 8.364, 9.757], [10.115, 10.59, 5.15], [6.214, 2.857, 4.365], [3.931, 2.06, 8.262], [9.374, 8.447, 9.148], [9.154, 7.225, 3.951], [8.252, 9.653, 0.373], [3.214, 2.033, 2.989], [8.58, 6.374, 1.338], [10.676, 8.32, 1.54], [2.591, 1.356, 0.446], [9.769, 8.324, 6.74], [6.016, 6.152, 3.737], [4.022, 3.474, 10.364], [5.732, 0.233, 6.442], [5.866, 4.958, 8.812], [8.83, 1.251, 7.111], [1.82, 3.783, 4.748], [7.791, 6.546, 7.501], [5.846, 10.448, 0.88], [8.072, 1.155, 1.961], [5.301, 2.364, 1.874], [8.745, 9.912, 3.291], [0.706, 8.363, 4.645], [2.517, 4.908, 8.359], [6.465, 2.863, 7.54], [4.049, 1.729, 5.255], [1.556, 3.472, 1.148], [0.912, 2.697, 9.431], [7.392, 4.236, 2.406], [4.67, 9.751, 9.266]], "Ta": [[7.237, 4.77, 7.233], [6.831, 6.313, 2.028], [1.879, 6.469, 9.232], [7.061, 1.032, 7.533], [0.074, 4.052, 5.199], [10.141, 9.193, 10.797], [9.719, 0.894, 3.215], [9.275, 8.797, 4.923], [10.699, 1.083, 6.482], [1.68, 9.354, 3.318], [6.333, 9.943, 9.951], [4.903, 6.742, 5.243], [3.43, 3.132, 1.434]], "Ti": [[10.2, 4.105, 9.304], [5.617, 3.127, 9.367], [5.101, 1.67, 3.677], [0.917, 1.718, 0.29], [7.187, 9.998, 2.057], [7.889, 3.582, 4.133], [8.065, 8.264, 7.881], [3.601, 0.88, 6.853]]}}, "run_times": ["melt and quench on the learned potential PET-MAD-S 1.6, 6 runs (96 to 97 atoms): 5,336 to 5,586 s each on 4 vCPUs (AMD EPYC).", "r²SCAN+rVV10 relaxation in VASP, 6 runs (96 to 97 atoms): 1,462 to 2,966 s each on 16 vCPUs (AMD EPYC, Intel Xeon).", "r²SCAN response to a field in VASP, 4 runs (96 to 97 atoms): 1,477 to 2,589 s each on 16 vCPUs (AMD EPYC, Intel Xeon).", "r²SCAN+rVV10 force constants in VASP, 4 runs (96 to 97 atoms): 1,020 to 2,153 s each on 16 vCPUs (AMD EPYC, Intel Xeon).", "r²SCAN+rVV10 elastic constants in VASP, 6 runs (96 to 97 atoms): 1,812 to 2,515 s each on 16 vCPUs (AMD EPYC, Intel Xeon).", "HSE06 levels in VASP, 4 runs (96 to 97 atoms): 228 to 449 s each on 16 vCPUs (AMD EPYC, Intel Xeon).", "r²SCAN optical spectrum in VASP, 4 runs (96 to 97 atoms): 672 to 1,589 s each on 16 vCPUs (AMD EPYC).", "r²SCAN response to a field in VASP (again, by damped steps, as the Born charges had missed their sum rule) (97 atoms): 1,890 s on 16 vCPUs (Intel Xeon)."]}